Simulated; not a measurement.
{"formula": "TaNb2Pd", "space_group": "Cmmm", "property": "plasma frequency and Fermi velocity", "method": {"name": "r²SCAN", "program": "The DFT code and BoltzTraP2 26.3.1", "known_error": "In our tests on 28 metals, its plasma frequencies missed the measured ones by 13% in the median and were mostly too high, most of all in the magnets Fe and FeSn, at 1.7 and 2.6 times the measured."}, "notes": ["BoltzTraP2 interpolated the bands from 500 irreducible k-points. The sums over the Fermi surface are at 300 K, without spin–orbit coupling. The plasma frequency is Drude's, unscreened. All electrons are taken to have one mean free path λ, which isn't calculated. Correlations that make electrons heavier are left out."], "structure": {"cell": {"a": 3.428, "b": 4.427, "c": 9.016}, "sites": [["Ta", "2a", 0, 0, 0], ["Nb", "4l", 0, 0.5, 0.2591], ["Pd", "2d", 0, 0, 0.5]], "relaxed_in": "r²SCAN", "starting_structure": "a calculated one, made by putting other elements into a structure from the Materials Project or the Crystallography Open Database and relaxing it with the learned potential PET-OMat"}, "values": {"plasma_frequency_eV": 5.79, "rms_fermi_velocity_1e5_m_per_s": 5.24, "resistivity_times_mean_free_path_1e-16_ohm_m2": 8.3, "lowest_plasma_frequency_eV": 4.69, "highest_plasma_frequency_eV": 6.95, "resistivity_times_mean_free_path_along_best_axis_1e-16_ohm_m2": 5.67, "resistivity_times_mean_free_path_along_worst_axis_1e-16_ohm_m2": 12.7}, "ground_state": {"method": "r²SCAN", "program": "dft", "energy_above_hull_meV_per_atom": 27, "magnetic_order": "none"}, "notes_on_the_results": {"notes": ["The plasma frequency is 6.95 eV along a, 5.50 along b and 4.69 along c, with a root mean square of 5.79. On their own k-mesh, these sums have 0.80 states per eV and atom at the Fermi level.", "The resistivity times λ is 5.67 × 10⁻¹⁶ Ω m² along a, 9.40 along b and 12.7 along c, with a harmonic mean of 8.30."]}, "run_times": {"this_property": ["r²SCAN single point with band energies, 3 runs (4 atoms, 768 k-points): from 14 s (bands at 226 k-points) to 16 s (bands at 320 k-points) on 4 vCPUs (AMD EPYC), summing to 46 s.", "BoltzTraP2, band interpolation and Boltzmann transport, 2 runs (4 atoms, 5 bands): 10 s (226 irreducible k-points) and 13 s (500 irreducible k-points) on 4 vCPUs (AMD EPYC).", "Together these used 4.6 vCPU-minutes."]}}